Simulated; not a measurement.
{"formula": "CoAlSi", "space_group": "P2_1/m", "property": "Bader charges", "method": {"name": "r²SCAN, with Bader's analysis of the density", "program": "our DFT code", "known_error": "In our tests on over 100 crystals, our DFT code's and VASP's mean charges of an element differed by 0.01 e in the median, and by about 0.3 e at most, in perchlorates, where our DFT code's match a calculation with all the electrons."}, "notes": ["A Bader charge is not an oxidation state: in a salt it's usually smaller, and in an alloy it also counts how the atoms share the space.", "Our own script averages the atoms' charges, and gives any maximum of the density on a bond between two like atoms of a non-metal or metalloid to those atoms.", "Electrons between the atoms, as in an electride, count as an atom's unless the density has a maximum there.", "The remaining notes are on the crystal's structure and ground state.", "r²SCAN puts the magnetic metals Cr, Fe and Co too low in energy beside many of their compounds, so one that has been made can seem unstable, most of all where that element is among its competing phases."], "structure": {"cell": {"a": 4.54, "b": 3.862, "c": 4.836, "beta": 108.68}, "sites": [["Co", "2e", 0.1217, 0.25, 0.3876], ["Al", "2e", 0.1496, 0.25, 0.8988], ["Si", "2e", 0.6208, 0.25, 0.399]], "relaxed_in": "r²SCAN", "starting_structure": "a calculated one from the Alexandria database"}, "values": {"mean_charges_e": {"Co": -1.79, "Al": 1.88, "Si": -0.1}, "mean_basin_volumes_Å3": {"Co": 17.3, "Al": 7.0, "Si": 15.9}}, "ground_state": {"method": "r²SCAN", "program": "our DFT code", "energy_above_hull_meV_per_atom": 67, "magnetic_order": "none"}, "run_times": {"this_property": ["Our DFT code, r²SCAN single point with Bader charges (6 atoms, 1,134 k-points): 29 s on 4 vCPUs (AMD EPYC)."]}}